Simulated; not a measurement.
{"formula": "CaCo2Zn", "space_group": "R3m", "property": "electric field gradients and quadrupole couplings", "method": {"name": "r²SCAN", "program": "dft", "known_error": "In our tests on 74 crystals, none a known magnet or with a U, 83 quadrupole couplings lay typically 10% from the measured ones, but small ones can be far off, and in four salts with nearly degenerate d orbitals Fe's Mössbauer splittings were mostly 1.6 to 3 times too large."}, "notes": ["The gradients are for atoms at rest. Vzz is the tensor's principal value of largest size. A coupling is the size of eQVzz/h, for the isotope's tabulated quadrupole moment Q (Stone, IAEA, INDC(NDS)-0833, 2021). A site's number counts its element's sites in the structure's order.", "The gradients are those of the magnetic state, whose order, uneven filling of the orbitals or slight distortion can give a site a gradient or an asymmetry that the structure's symmetry forbids. Where it makes a site's atoms differ, the largest is given. An NQR line leaves out the hyperfine field of that order, which would split it.", "The remaining notes are on the crystal's structure and ground state.", "r²SCAN puts the magnetic metals Cr, Fe and Co too low in energy beside many of their compounds, so one that has been made can seem unstable, most of all where that element is among its competing phases.", "r²SCAN can give a metal moments that are too large, or that the real one lacks, and can choose the wrong order."], "caution": "Some of these results are doubtful; see the notes after them.", "values": {"sites": {"Ca": {"Vzz_1e21_V_per_m2": -3.4, "asymmetry": 0.0, "isotope": "43Ca", "quadrupole_coupling_size_MHz": 3.35, "highest_NQR_line_MHz": 0.719}, "Co1": {"Vzz_1e21_V_per_m2": 0.88, "asymmetry": 0.0, "Vzz_axis": "along c", "isotope": "59Co", "quadrupole_coupling_size_MHz": 8.93, "highest_NQR_line_MHz": 1.91}, "Co2": {"Vzz_1e21_V_per_m2": 0.53, "asymmetry": 0.0, "Vzz_axis": "along c", "isotope": "59Co", "quadrupole_coupling_size_MHz": 5.37, "highest_NQR_line_MHz": 1.15}, "Zn": {"Vzz_1e21_V_per_m2": 7.26, "asymmetry": 0.0, "isotope": "67Zn", "quadrupole_coupling_size_MHz": 21.4, "highest_NQR_line_MHz": 6.43}}}, "structure": {"cell": {"a": 4.02, "c": 15.408}, "sites": [["Ca", "3a", 0, 0, 0], ["Co", "3a", 0, 0, 0.1928], ["Co", "3a", 0, 0, 0.5199], ["Zn", "3a", 0, 0, 0.805]], "relaxed_in": "r²SCAN", "starting_structure": "a calculated one from the Alexandria database"}, "ground_state": {"method": "r²SCAN", "program": "dft", "energy_above_hull_meV_per_atom": 110, "magnetic_order": "ferromagnetic"}, "notes_on_the_results": {"notes": ["At Co2, a coarser mesh of k-points changes the gradient by 5%.", "By Löwdin's projections, Co1's d orbitals hold 7.91 electrons, and dxy + dx²−y² − (dxz + dyz)/2 − dz² is −0.11, with z along the axis of Vzz; Co2's d orbitals hold 7.91 electrons, and dxy + dx²−y² − (dxz + dyz)/2 − dz² is −0.12, with z along the axis of Vzz. These counts move charge from anions to cations, so they compare only between sites with like neighbours, and to about 0.03 electron. A positive imbalance makes Vzz more positive, but uneven p orbitals, which aren't counted, often outweigh it.", "At Ca and Zn, a coarser mesh of k-points may change the gradient by up to a quarter, or by 0.04 × 10²¹ V/m² where it is small."]}, "run_times": {"this_property": ["r²SCAN single point with electric field gradients, 2 runs (4 atoms, spin-polarised): 41 s (5,600 k-points) and 2.2 min (15,680 k-points) on 16 vCPUs (AMD EPYC).", "r²SCAN single point (4 atoms, 4,000 k-points, spin-polarised): 67 s on 16 vCPUs (Intel Xeon).", "Together these used 63 vCPU-minutes."]}}